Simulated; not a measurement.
{"formula": "Rb3Dy3ZrS8", "space_group": "R-3m", "property": "effective masses", "method": {"name": "r²SCAN+rVV10 without spin–orbit coupling or phonons, as the bare bands' conductivity masses, averaged over each edge's carriers at 300 K", "program": "Our DFT code and BoltzTraP2 26.3.1", "known_error": "We have no test with 4f electrons in the core, and in our tests against HSE06 with spin–orbit coupling, r²SCAN's mean masses were 8% off for the electrons of 12 semiconductors and 13% off for the holes of nine, which were mostly too light."}, "notes": ["A carrier's mass is the harmonic mean over directions.", "The distance to the next band is the least at one k-point, among the states within 0.1 eV of the edge.", "Real 4f levels, which are left out, can lie within the gap, and then take the place of a band edge.", "Spin–orbit coupling splits a degenerate valence top, and can make the holes' density-of-states mass lighter.", "The remaining notes are on the crystal's structure and ground state.", "Dy is calculated as trivalent, with its 4f electrons held in the core, so their moment and levels are left out. Its PAW file is pslibrary's, regenerated with an added f projector that was set by agreement with VASP.", "The gap in r²SCAN+rVV10 is usually too narrow, but the 4f levels that are left out, above all Pr's and Tb's, can really lie inside a wide gap, and make the real one narrower still."], "values": {"electron_mass_mₑ": 0.74, "electron_masses_by_direction_mₑ": {"in the ab plane": 0.61, "along c": 1.4}, "electron_density_of_states_mass_mₑ": 0.73, "effective_density_of_conduction_states_at_300_K_per_cm3": 1.6e+19, "conduction_bottom_at": "Γ", "distance_to_the_next_conduction_band_eV": 0.18, "hole_mass_mₑ": 0.86, "hole_masses_by_direction_mₑ": {"in the ab plane": 0.59, "along c": 11}, "hole_density_of_states_mass_mₑ": 2.0, "effective_density_of_valence_states_at_300_K_per_cm3": 7.2e+19, "valence_top_at": "Γ", "distance_to_the_next_valence_band_eV": 0.0}, "structure": {"cell": {"a": 7.889, "c": 23.203}, "sites": [["Rb", "9d", 0.5, 0, 0.5], ["Dy", "9e", 0.5, 0, 0], ["Zr", "3a", 0, 0, 0], ["S", "6c", 0, 0, 0.2691], ["S", "18h", 0.1588, 0.8412, 0.0621]], "relaxed_in": "r²SCAN+rVV10", "starting_structure": "a calculated one from the Alexandria database"}, "ground_state": {"method": "r²SCAN+rVV10", "program": "our DFT code", "energy_above_hull_meV_per_atom": 2, "magnetic_order_without_4f_moments": "none"}, "notes_on_the_results": {"notes": ["Two bands meet at the valence top, to within 5 meV."]}, "run_times": {"this_property": ["Our DFT code, r²SCAN+rVV10 single point with band energies, 5 runs (15 atoms, 25 k-points): from 7 s (bands at 92 k-points) to 47 s (bands at 320 k-points) on 16 vCPUs, summing to 1.9 min.", "Our DFT code, r²SCAN+rVV10 single point with band energies (15 atoms, 25 k-points, bands at 9 k-points): 14 s on 4 vCPUs (Intel Xeon).", "BoltzTraP2, band interpolation and Boltzmann transport (15 atoms, 6 bands, 209 irreducible k-points): 13 s on 4 vCPUs (AMD EPYC).", "Together these used 33 vCPU-minutes."]}}